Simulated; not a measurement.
{"formula": "Ba4Mg3Au", "space_group": "P4/mmm", "property": "Mössbauer parameters", "of": {"nucleus": "197Au"}, "method": {"name": "r²SCAN", "program": "dft", "known_error": "Those of linear gold(I) were 11 to 38% too small, and those of square-planar gold(III) up to 1.9 mm/s off, most of all where the measured one is near zero."}, "notes": ["Spin–orbit coupling is left out, which can move the gradients at and beside Au. In our tests it moved some heavy elements' by next to nothing, and Bi's in Bi₂Se₃ by over half.", "The line was fitted to shifts from −1.47 to +2.45 mm/s, so one outside that range may be further off."], "values": {"sites": {"Au": {"isomer_shift_mm_per_s": null, "quadrupole_splitting_mm_per_s": -0.78, "Vzz_1e21_V_per_m2": -7.32, "asymmetry": 0, "Vzz_axis": "along c"}}}, "structure": {"cell": {"a": 4.196, "c": 17.671}, "sites": [["Ba", "2g", 0, 0, 0.1296], ["Ba", "2g", 0, 0, 0.3938], ["Mg", "1c", 0.5, 0.5, 0], ["Mg", "2h", 0.5, 0.5, 0.2587], ["Au", "1d", 0.5, 0.5, 0.5]], "relaxed_in": "r²SCAN", "starting_structure": "a calculated one from the Alexandria database"}, "ground_state": {"method": "r²SCAN", "program": "dft", "energy_above_hull_meV_per_atom": null, "magnetic_order": "none"}, "notes_on_the_results": {"notes": ["The parameters are for atoms at rest. Velocities are for the γ ray of 77.3 keV. The splitting has the sign of eQVzz, for the ground level's tabulated quadrupole moment Q of +547 mb (Stone, IAEA, INDC(NDS)-0833, 2021).", "At Au the isomer shift comes out as +6.82 mm/s.", "By Löwdin's projections in the DFT code, Au's d orbitals hold 9.73 electrons, and dxy + dx²−y² − (dxz + dyz)/2 − dz² is 0.00, with z along the axis of Vzz. These counts move charge from anions to cations, so they compare only between sites with like neighbours, and to about 0.03 electron. A positive imbalance makes Vzz more positive, but uneven p orbitals, which aren't counted, often outweigh it.", "The isomer shift is against a source in Pt, from the density at the nucleus by a straight line that is fitted to the measured shifts of 12 sites. It misses those by nearly a fifth of their range, so the shift isn't given as a value.", "The remaining notes are on the crystal's structure and ground state.", "We don't give the energy above the hull, which is in doubt."]}, "run_times": {"this_property": ["r²SCAN single point with electric field gradients (8 atoms, 1,350 k-points): 46 s on 4 vCPUs (Intel Xeon).", "r²SCAN single point with electric field gradients on a coarser k-mesh as a check (8 atoms, 676 k-points): 1.7 min on 4 vCPUs (Intel Xeon).", "r²SCAN single point (8 atoms, 288 k-points): 25 s on 4 vCPUs (AMD EPYC).", "Together these used 11 vCPU-minutes."]}}